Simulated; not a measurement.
{"material": "amorphous In₇₄Ga₂₆ oxide", "family": "amorphous oxide semiconductors", "design": {"base": "In", "second": "Ga", "second_percent": 26, "third": null, "third_percent": 0, "fourth": null, "fourth_percent": 0}, "nominal_atomic_percent": {"Ga": 10.4, "In": 29.6, "O": 60.0}, "method": "One cell of this glass, which learned potentials quenched from the melt and DFT then relaxed. One cell's values scatter about the glass's. Springs kept the hot anions from pairing. So fast a quench leaves more disorder than a real glass has, and the composition may really crystallise or unmix. VASP then calculated the cells in r²SCAN+rVV10 at one k-point, without spin. A cell counts as relaxed if no force is over 0.15 eV/Å. A learned potential proposes how the ions follow a strain or a field, and directions in which it slides are pinned. That can leave one cell's modulus a fifth too high. The moduli are Voigt's averages, an upper bound. Neighbours are counted within 1.32 times the cation's usual distance to its three nearest anions, and their means are over the cations. The mean bond length averages each kind of bond's median. The formation energy is from the elements' crystals and molecules, whose runs had their own cutoff and k-meshes, with no correction. The electrons' responses are plain r²SCAN's. ε∞ is from our DFT code, by perturbation theory on a 3×3×3 mesh, with the cells as VASP had relaxed them. The ions' part of κ is VASP's, with Born charges from a finite field at one k-point. The spectrum is VASP's, of independent electrons on a 3×3×3 mesh, with the empty bands raised by HSE06's shift. Tauc's line is fitted where α is 30,000 to 200,000 per cm, and no gap is given where it ends well below the cells' lowest transitions. The index is at 633 nm, from our DFT code's ε∞, with that spectrum's dispersion.", "check_against_measurements": {"summary": "Against measurements on dense films and bulk glasses of oxides and oxynitrides, this method's mean error, and its root-mean-square error in a change, were: density 1% low and 5% (45 cases); Young's modulus 18% low and 21% (29 cases); index 1% high and 3% (34 cases); dielectric constant κ 3% low and 37% (76 cases); Tauc gap 13% low and 23% (31 cases, and 1 with no value). Over amorphous materials of all sorts, they were 1% high and 2% for 50 bond lengths, and 1% high and 13% for 53 coordination numbers. No formation energy or thermal conductivity was compared. Those cases had ε∞ from VASP's finite field at one k-point, so the index and κ with our DFT code's ε∞ haven't been compared with measurements.", "properties": {"density": {"bar": "met", "least_change_taken_as_resolved": "12%"}, "Young's modulus": {"bar": "missed, with an error in a change of 21% (23% among films), against a bar of 11% and 64% for predicting no change", "least_change_taken_as_resolved": "26%"}, "refractive index": {"bar": "missed, with an error in a change of 4.1% among films, against a bar of 3.5% and 19% for predicting no change", "least_change_taken_as_resolved": "7%"}, "dielectric constant κ": {"bar": "missed, with an error in a change of 37% (45% among films), against a bar of 15% and 90% for predicting no change", "least_change_taken_as_resolved": "57%"}, "mean bond length": {"bar": "missed, with an error in a change of 2.7% among films, against a bar of 2% and 22% for predicting no change", "least_change_taken_as_resolved": "4%"}, "mean coordination number": {"bar": "missed, with an error in a change of 13% (15% among films), against a bar of 10% and 69% for predicting no change", "least_change_taken_as_resolved": "17%"}}}, "atoms_in_the_cell": {"Ga": 10, "In": 30, "O": 60}, "density_g_per_cm3": 6.283, "youngs_modulus_gpa": 104.818, "mean_coordination": 5.125, "mean_bond_length_angstrom": 2.083, "formation_energy_ev_per_atom": -1.814, "static_dielectric_constant": 13.593, "refractive_index": 2.111, "bulk_modulus_gpa": 94.479, "shear_modulus_gpa": 39.852, "electronic_dielectric_constant": 4.199, "hse06_gap_between_levels_at_gamma_ev": 2.317, "failures": [], "structure_from_the_learned_potential": {"cubic_cell_side_angstrom": 11.082, "positions_angstrom": {"Ga": [[3.014, 7.191, 0.032], [6.597, 3.098, 4.122], [1.962, 5.4, 5.06], [9.219, 4.365, 4.846], [3.58, 10.775, 6.445], [3.269, 7.729, 3.211], [1.266, 1.1, 7.975], [7.631, 0.12, 3.28], [10.195, 4.081, 10.807], [9.738, 1.002, 6.027]], "In": [[1.788, 1.319, 0.696], [8.47, 4.873, 1.993], [9.004, 10.441, 8.674], [6.772, 8.102, 2.667], [4.994, 5.462, 9.175], [10.116, 3.694, 7.74], [7.188, 2.78, 9.841], [10.85, 7.217, 3.566], [4.783, 2.584, 1.004], [4.15, 3.391, 6.75], [4.165, 1.095, 9.167], [5.282, 5.368, 1.823], [3.0, 2.407, 3.814], [5.544, 8.574, 8.492], [5.344, 6.698, 5.478], [1.104, 9.525, 9.641], [8.583, 8.851, 5.749], [2.418, 7.718, 6.928], [1.832, 3.967, 9.617], [7.772, 7.6, 10.556], [1.002, 10.079, 4.631], [10.505, 6.904, 7.917], [4.467, 10.843, 3.389], [1.491, 4.483, 1.767], [0.07, 6.982, 0.15], [9.994, 9.934, 1.251], [10.434, 1.693, 2.826], [6.408, 1.015, 6.315], [7.495, 5.484, 7.17], [7.099, 10.957, 0.217]], "O": [[2.732, 0.348, 4.543], [4.742, 8.848, 3.111], [4.425, 7.884, 6.943], [2.579, 3.739, 5.382], [1.102, 5.609, 3.468], [3.355, 4.487, 8.394], [8.263, 0.929, 9.865], [9.178, 5.932, 3.771], [10.512, 0.401, 4.487], [1.65, 8.526, 3.388], [1.231, 2.621, 2.692], [4.466, 10.379, 8.186], [8.846, 0.48, 1.936], [7.157, 6.431, 1.19], [5.6, 2.163, 7.876], [6.735, 6.643, 8.944], [7.416, 4.243, 5.284], [9.902, 2.834, 5.88], [9.391, 8.656, 7.632], [10.749, 0.358, 7.486], [3.333, 6.676, 4.779], [5.408, 5.135, 6.961], [9.557, 5.469, 6.642], [3.181, 2.404, 10.55], [1.92, 5.64, 11.053], [5.972, 6.39, 3.548], [7.099, 9.444, 9.554], [7.497, 1.468, 4.53], [8.115, 3.809, 8.343], [6.426, 3.605, 2.358], [2.992, 1.339, 7.254], [9.269, 3.338, 3.228], [9.617, 7.067, 9.905], [1.673, 8.418, 0.237], [3.557, 1.158, 2.015], [3.735, 6.803, 1.669], [10.524, 5.236, 1.17], [7.16, 7.407, 6.218], [1.891, 0.309, 9.613], [5.154, 10.697, 5.467], [4.987, 2.508, 4.902], [4.27, 7.352, 9.838], [8.244, 0.0, 6.678], [1.085, 6.26, 6.415], [5.546, 4.251, 10.83], [10.902, 4.92, 9.293], [5.72, 1.346, 10.661], [0.624, 3.046, 0.105], [0.471, 0.159, 1.736], [6.147, 0.245, 2.201], [10.227, 7.983, 1.746], [1.209, 7.763, 8.646], [0.844, 2.822, 8.175], [7.723, 9.483, 3.947], [2.052, 9.724, 6.483], [3.607, 3.971, 2.198], [10.518, 8.644, 4.997], [8.522, 3.642, 0.195], [7.74, 9.125, 1.039], [10.273, 9.906, 10.277]]}}, "structure_relaxed_by_dft": {"cubic_cell_side_angstrom": 11.047, "positions_angstrom": {"Ga": [[3.008, 7.186, 0.017], [6.582, 3.082, 4.112], [1.937, 5.374, 5.044], [9.186, 4.38, 4.821], [3.575, 10.731, 6.422], [3.26, 7.7, 3.199], [1.276, 1.083, 7.935], [7.605, 0.121, 3.272], [10.143, 4.051, 10.758], [9.682, 1.008, 5.985]], "In": [[1.781, 1.286, 0.686], [8.44, 4.872, 1.969], [8.979, 10.424, 8.654], [6.786, 8.046, 2.673], [4.97, 5.459, 9.145], [10.106, 3.678, 7.695], [7.133, 2.776, 9.781], [10.808, 7.204, 3.561], [4.783, 2.546, 1.037], [4.126, 3.381, 6.742], [4.164, 1.087, 9.149], [5.263, 5.341, 1.799], [2.97, 2.387, 3.819], [5.583, 8.549, 8.407], [5.329, 6.683, 5.446], [1.094, 9.49, 9.59], [8.559, 8.842, 5.751], [2.411, 7.686, 6.934], [1.832, 3.947, 9.603], [7.753, 7.588, 10.522], [0.987, 10.058, 4.636], [10.473, 6.871, 7.893], [4.448, 10.789, 3.381], [1.483, 4.457, 1.762], [0.075, 6.954, 0.134], [9.97, 9.895, 1.261], [10.383, 1.702, 2.799], [6.372, 1.006, 6.317], [7.468, 5.468, 7.158], [7.117, 10.947, 0.228]], "O": [[2.717, 0.334, 4.558], [4.759, 8.797, 3.122], [4.407, 7.891, 6.887], [2.545, 3.711, 5.387], [1.08, 5.592, 3.449], [3.328, 4.493, 8.364], [8.261, 0.958, 9.833], [9.117, 5.951, 3.745], [10.451, 0.391, 4.446], [1.651, 8.518, 3.386], [1.207, 2.616, 2.71], [4.507, 10.363, 8.142], [8.804, 0.494, 1.901], [7.123, 6.407, 1.168], [5.607, 2.179, 7.885], [6.723, 6.62, 8.919], [7.382, 4.239, 5.279], [9.901, 2.838, 5.827], [9.407, 8.645, 7.617], [10.708, 0.364, 7.447], [3.322, 6.632, 4.758], [5.378, 5.127, 6.936], [9.526, 5.452, 6.601], [3.179, 2.4, 10.532], [1.919, 5.625, 11.019], [5.977, 6.329, 3.536], [7.094, 9.434, 9.521], [7.498, 1.459, 4.543], [8.106, 3.778, 8.291], [6.391, 3.565, 2.34], [3.013, 1.35, 7.229], [9.209, 3.339, 3.205], [9.579, 7.021, 9.865], [1.671, 8.419, 0.246], [3.525, 1.131, 2.022], [3.735, 6.783, 1.653], [10.483, 5.212, 1.157], [7.123, 7.417, 6.234], [1.909, 0.3, 9.582], [5.154, 10.647, 5.435], [4.965, 2.484, 4.901], [4.26, 7.363, 9.777], [8.202, 11.035, 6.668], [1.052, 6.258, 6.388], [5.516, 4.233, 10.788], [10.875, 4.904, 9.254], [5.703, 1.326, 10.64], [0.605, 3.007, 0.107], [0.473, 0.146, 1.751], [6.114, 0.269, 2.196], [10.188, 7.941, 1.732], [1.219, 7.697, 8.66], [0.855, 2.806, 8.152], [7.718, 9.447, 3.934], [2.019, 9.701, 6.521], [3.59, 3.952, 2.213], [10.48, 8.634, 4.982], [8.455, 3.644, 0.175], [7.718, 9.098, 1.045], [10.245, 9.884, 10.253]]}}, "run_times": ["r²SCAN response to a field in our DFT code, 4 runs (100 atoms): 26 to 32 s each on one H100."]}